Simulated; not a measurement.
{"formula": "Sr2Mn(BO3)2", "space_group": "C2/m", "property": "phonon spectrum", "method": {"name": "harmonic phonons by finite displacements in r²SCAN+U", "program": "The DFT code for the forces and phonopy 4.13 for the interpolation, with our own scripts for the force constants and sums", "known_error": "In our tests of r²SCAN on magnetic insulators, mostly with a U, the highest optical frequency at Γ, without any longitudinal shift, was typically 1% from the measured one and at worst 35% (17 crystals), and the entropy, which lacks the spins' part, up to 22% too low (4)."}, "notes": ["The force constants are from frozen waves at 8 distinct wavevectors, on a superlattice that is at least 10 Å across.", "Its magnetic state has less symmetry than its space group, as has any distortion that comes with it, which can split modes, and where it makes two kinds of one named point, the softer is listed.", "The LO–TO splitting is from Born charges and ε∞ found by perturbation theory with PBEsol+U, on the crystal as relaxed in PBEsol+U, with a U of 3.9 eV on Mn, so the longitudinal modes and the highest frequency are less sure than the rest.", "The optical frequencies at Γ are without the shift of the longitudinal modes.", "The sums over the modes are given whether or not the crystal survives to each temperature, and leave out anharmonicity, thermal expansion and the spins' part.", "An instability between the calculated wavevectors could be missed, as could a weak one to a uniform strain.", "The Debye temperature is that of a Debye spectrum with the same mean frequency, and can lie far from the usual one, which rests on the sound waves.", "The dispersion's lines are in the reciprocal axes of the conventional cell, and run from Γ up to the wave that doubles the primitive cell. A point with * is interpolated, which is least sure for the lowest branches, and can make a real mode imaginary. At ζ = 0 the longitudinal modes have their shift for that direction. The moments make some equivalent directions unlike. Each line is only one of those, and its indices don't say which.", "Wavevectors q are in the reciprocal axes of the conventional cell.", "The remaining notes are on the crystal's structure and ground state.", "In our tests on oxides of divalent Mn or Ni, the gap in r²SCAN with a U was mostly too narrow, by up to 1.8 eV.", "r²SCAN+U can choose the wrong magnetic order, or give one to a crystal that really has none."], "values": {"has_imaginary_modes": false, "highest_frequency_cm-1": 1370, "optical_frequencies_at_gamma_cm-1": [109, 125, 148, 148, 156, 156, 174, 188, 200, 208, 210, 237, 243, 245, 258, 284, 326, 334, 566, 571, 592, 609, 727, 777, 931, 939, 1187, 1213, 1252, 1258], "highest_longitudinal_frequency_at_gamma_cm-1": 1370, "frequencies_at_zone_boundary_cm-1": {"q = (0, 0, 1/2)": [71, 76, 77, 87, 130, 139, 143, 162, 182, 183, 183, 202, 202, 211, 219, 261, 261, 287, 296, 334, 364, 558, 578, 600, 601, 756, 776, 935, 938, 1198, 1199, 1257, 1270], "q = (1/2, 1/2, 0)": [71, 100, 112, 123, 127, 151, 153, 158, 181, 186, 214, 216, 228, 235, 239, 248, 249, 310, 312, 336, 377, 579, 580, 603, 606, 728, 777, 916, 926, 1208, 1229, 1251, 1345], "q = (1, 0, 1/2)": [90, 90, 98, 123, 143, 156, 157, 175, 182, 190, 191, 193, 240, 240, 243, 263, 281, 285, 301, 310, 357, 565, 569, 617, 630, 743, 770, 924, 931, 1189, 1201, 1276, 1342], "q = (1/2, 1/2, 1/2)": [95, 101, 101, 111, 141, 151, 162, 164, 190, 197, 202, 218, 230, 236, 256, 258, 270, 281, 300, 347, 368, 575, 584, 600, 606, 743, 770, 918, 922, 1218, 1242, 1268, 1289], "q = (1, 0, 0)": [101, 103, 108, 125, 130, 139, 155, 156, 186, 193, 204, 212, 214, 228, 229, 243, 262, 283, 304, 341, 357, 556, 578, 621, 623, 730, 779, 925, 930, 1180, 1211, 1311, 1317]}, "dispersion_cm-1": {"(ζ, 0, 0)": {"ζ = 0": [0, 0, 0, 109, 125, 148, 148, 156, 156, 176, 188, 200, 210, 237, 239, 243, 258, 283, 326, 334, 352, 566, 571, 592, 611, 729, 777, 931, 939, 1187, 1213, 1252, 1369], "ζ = 1/2*": [63, 68, 115, 123, 125, 135, 144, 160, 168, 175, 198, 202, 213, 231, 244, 251, 257, 291, 315, 333, 342, 561, 574, 611, 617, 729, 778, 928, 935, 1183, 1213, 1270, 1352], "ζ = 1": [101, 103, 108, 125, 130, 139, 155, 156, 186, 193, 204, 212, 214, 228, 229, 243, 262, 283, 304, 341, 357, 556, 578, 621, 623, 730, 779, 925, 930, 1180, 1211, 1311, 1317]}, "(0, ζ, 0)": {"ζ = 0": [0, 0, 0, 109, 125, 148, 156, 156, 167, 174, 194, 200, 208, 210, 243, 245, 258, 284, 291, 334, 387, 567, 571, 592, 609, 727, 777, 931, 939, 1187, 1252, 1258, 1326], "ζ = 1/2*": [70, 96, 110, 125, 143, 150, 153, 172, 185, 186, 199, 213, 222, 231, 239, 249, 256, 308, 311, 335, 378, 578, 584, 601, 603, 728, 777, 915, 926, 1208, 1242, 1270, 1318], "ζ = 1": [101, 103, 108, 125, 130, 139, 155, 156, 186, 193, 204, 212, 214, 228, 229, 243, 262, 283, 304, 341, 357, 556, 578, 621, 623, 730, 779, 925, 930, 1180, 1211, 1311, 1317]}, "(0, 0, ζ)": {"ζ = 0": [0, 0, 0, 109, 125, 148, 148, 156, 169, 188, 194, 200, 210, 218, 237, 243, 258, 263, 326, 334, 360, 566, 571, 592, 609, 755, 777, 932, 939, 1187, 1213, 1252, 1272], "ζ = 1/4*": [38, 43, 79, 104, 113, 141, 145, 168, 171, 186, 192, 200, 200, 213, 230, 259, 260, 262, 318, 336, 361, 561, 575, 595, 607, 756, 777, 933, 939, 1190, 1209, 1254, 1271], "ζ = 1/2": [71, 76, 77, 87, 130, 139, 143, 162, 182, 183, 183, 202, 202, 211, 219, 261, 261, 287, 296, 334, 364, 558, 578, 600, 601, 756, 776, 935, 938, 1198, 1199, 1257, 1270]}}, "density_of_states": {"bin_width_cm-1": 100, "percent_of_modes": [6, 25, 23, 9, 0, 7, 5, 6, 0, 6, 0, 1, 8, 2]}, "mean_frequency_cm-1": 455, "mean_frequency_by_element_cm-1": {"Sr": 136, "Mn": 194, "B": 894, "O": 458}, "debye_temperature_of_the_mean_frequency_K": 872, "widest_gap_cm-1": 241, "branch_groups": [{"branches": 21, "range_cm-1": [0, 387], "kinetic_energy_percent": {"O": 52, "Sr": 29, "Mn": 14}}, {"branches": 2, "range_cm-1": [556, 585], "kinetic_energy_percent": {"O": 90}}, {"branches": 2, "range_cm-1": [592, 630], "kinetic_energy_percent": {"O": 91}}, {"branches": 1, "range_cm-1": [727, 758], "kinetic_energy_percent": {"B": 80, "O": 20}}, {"branches": 1, "range_cm-1": [770, 779], "kinetic_energy_percent": {"B": 79, "O": 21}}, {"branches": 2, "range_cm-1": [915, 939], "kinetic_energy_percent": {"O": 99}}, {"branches": 4, "range_cm-1": [1180, 1370], "kinetic_energy_percent": {"B": 74, "O": 26}}], "zero_point_energy_meV_per_atom": 84.6, "vibrational_free_energy_meV_per_atom": {"50 K": 84, "100 K": 83, "200 K": 73, "298 K": 57, "600 K": -27, "1000 K": -190}, "vibrational_entropy_J_per_K_mol_atoms": {"50 K": 1.2, "100 K": 5.1, "200 K": 13.0, "298 K": 19.3, "600 K": 33.0, "1000 K": 44.7}, "isochoric_heat_capacity_J_per_K_mol_atoms": {"50 K": 3.0, "100 K": 8.5, "200 K": 14.3, "298 K": 17.3, "600 K": 21.8, "1000 K": 23.6}, "isochoric_specific_heat_at_298_K_J_per_g_K": 0.547, "mean_on_site_force_constant_N_per_m": {"Sr": 114, "Mn": 144, "B": 608, "O": 290}, "rms_displacement_along_one_axis_at_298_K_Å": {"Sr": 0.083, "Mn": 0.08, "B": 0.075, "O": 0.091}, "rms_displacement_along_one_axis_at_0_K_Å": {"Sr": 0.04, "Mn": 0.043, "B": 0.052, "O": 0.059}, "rms_displacement_by_axis_at_298_K_Å": {"Sr": {"a": 0.073, "b": 0.085, "c": 0.09}, "Mn": {"a": 0.085, "b": 0.074, "c": 0.078}, "B": {"a": 0.073, "b": 0.072, "c": 0.08}, "O": {"a": 0.084, "b": 0.083, "c": 0.107}}}, "structure": {"cell": {"a": 9.175, "b": 5.186, "c": 6.234, "beta": 118.79}, "sites": [["Sr", "4i", 0.2074, 0, 0.6875], ["Mn", "2a", 0, 0, 0], ["B", "4i", 0.4449, 0, 0.2434], ["O", "4i", 0.2765, 0, 0.1573], ["O", "8j", 0.0322, 0.2708, 0.283]], "relaxed_in": "r²SCAN+U (U = 1.7 eV on Mn)", "starting_structure": "a calculated one from the Open Quantum Materials Database"}, "ground_state": {"method": "r²SCAN+U", "program": "dft", "energy_above_hull_meV_per_atom": 0, "magnetic_order": "antiferromagnetic"}, "notes_on_the_results": {"notes": ["The zone's boundary is listed only where a wave doubles the cell. The softest mode there has 46% of its kinetic energy on Sr, 28% on O and 22% on Mn. O moves furthest.", "The forces are those of its calculated antiferromagnetic order at 0 K."]}, "run_times": {"this_property": ["r²SCAN+U single point, 163 runs (spin-polarised): from 7 s (22 atoms, 48 k-points) to 35 s (44 atoms, 24 k-points) on 16 vCPUs (AMD EPYC), summing to 51 min.", "PBEsol+U single point, 2 runs (22 atoms, spin-polarised): 8 s (48 k-points) and 17 s (144 k-points) on 16 vCPUs (AMD EPYC).", "PBEsol+U relaxation (22 atoms, 48 k-points, spin-polarised, 7 steps): 16 s on 16 vCPUs (AMD EPYC).", "PBEsol+U single point with band energies, 2 runs (22 atoms, 144 k-points, spin-polarised): 12 s (bands at 59 k-points) and 25 s (bands at 145 k-points) on 16 vCPUs (AMD EPYC).", "PBEsol+U DFPT permittivity and Born charges with their ground state (22 atoms, 48 k-points, further k-points of its own for the field's response, spin-polarised): 41 s on 16 vCPUs (AMD EPYC).", "phonopy, phonon spectrum and thermal properties from given force constants (11 atoms): 22 s on 4 vCPUs (Intel Xeon).", "phonopy, phonon density of states from given force constants (11 atoms): 11 s on 4 vCPUs (Intel Xeon).", "phonopy, phonon dispersion from given force constants (11 atoms): 1 s on 4 vCPUs (Intel Xeon).", "Together these used 14 vCPU-hours."]}}